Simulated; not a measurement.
{"formula": "Y3Pd2In2", "space_group": "Cmmm", "property": "electric field gradients and quadrupole couplings", "method": {"name": "r²SCAN", "program": "our DFT code", "known_error": "In our tests on 74 crystals, none a known magnet or with a U, 83 quadrupole couplings lay typically 10% from the measured ones, but small ones can be far off, and in four salts with nearly degenerate d orbitals Fe's Mössbauer splittings were mostly 1.6 to 3 times too large."}, "notes": ["The gradients are for atoms at rest. Vzz is the tensor's principal value of largest size. A coupling is the size of eQVzz/h, for the isotope's tabulated quadrupole moment Q (Stone, IAEA, INDC(NDS)-0833, 2021). A site's number counts its element's sites in the structure's order.", "Spin–orbit coupling is left out, which can move the gradients at and beside In. In our tests it moved some heavy elements' by next to nothing, and Bi's in Bi₂Se₃ by over half.", "The gradient at Pd is what is left of large parts that cancel. In our repeats of gradients over 0.3 × 10²¹ V/m² that passed our other checks, our DFT code's and VASP's sizes differed by over a quarter at 3 of 36 sites of Pd and 12 of 55 of Pt.", "The gradients are those of the magnetic state, whose order, uneven filling of the orbitals or slight distortion can give a site a gradient or an asymmetry that the structure's symmetry forbids. Where it makes a site's atoms differ, the largest is given. An NQR line leaves out the hyperfine field of that order, which would split it."], "caution": "Some of these results are doubtful; see the notes after them.", "values": {"sites": {"Y1": {"Vzz_1e21_V_per_m2": -1.45, "asymmetry": 0.2}, "Y2": {"Vzz_1e21_V_per_m2": 3.1, "asymmetry": 0.4}, "Pd": {"Vzz_1e21_V_per_m2": -13.9, "asymmetry": 0.76, "isotope": "105Pd", "quadrupole_coupling_size_MHz": 223, "highest_NQR_line_MHz": 61.2}, "In": {"Vzz_1e21_V_per_m2": -7.14, "asymmetry": 0.4, "Vzz_axis": "along b (towards a neighbouring Pd)", "isotope": "115In", "quadrupole_coupling_size_MHz": 133, "highest_NQR_line_MHz": 21.9}}}, "structure": {"cell": {"a": 3.998, "b": 22.638, "c": 3.678}, "sites": [["Y", "2a", 0, 0, 0], ["Y", "4i", 0, 0.1701, 0], ["Pd", "4j", 0, 0.2905, 0.5], ["In", "4j", 0, 0.4163, 0.5]], "relaxed_in": "r²SCAN", "starting_structure": "a calculated one from the Alexandria database"}, "ground_state": {"method": "r²SCAN", "program": "our DFT code", "energy_above_hull_meV_per_atom": 51, "magnetic_order": "ferromagnetic", "kind_of_order_is_decided_in_this_method": false}, "notes_on_the_results": {"notes": ["By Löwdin's projections, In's p orbital along the axis of Vzz holds 0.85 electrons, and the two across it 0.78 each on average. These counts move charge from anions to cations, so they compare only between sites with like neighbours, and to about 0.03 electron. In our tests an imbalance of under 0.2 electron followed the gradient poorly.", "At Y1, Y2 and Pd, a coarser mesh of k-points may change the gradient by up to a quarter, or by 0.04 × 10²¹ V/m² where it is small.", "The remaining notes are on the crystal's structure and ground state.", "The magnetic order is undecided, since the lowest states are too close to rank with confidence. DFT often gives a metal weak moments that the real one lacks, so this one's may not be real."]}, "run_times": {"this_property": ["Our DFT code, r²SCAN single point with electric field gradients, 2 runs (7 atoms, spin-polarised): 51 s (1,152 k-points) and 82 s (2,592 k-points) on 16 vCPUs (AMD EPYC).", "Our DFT code, r²SCAN single point (7 atoms, 640 k-points, spin-polarised): 36 s on 16 vCPUs (AMD EPYC).", "Together these used 45 vCPU-minutes."]}}